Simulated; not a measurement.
{"formula": "Cu2CdGeSe4", "space_group": "Pmn2_1", "property": "point defect", "of": {"defect": "Ge vacancy"}, "method": {"name": "r²SCAN supercell at one k-point, searched from several starting structures in PBEsol, corrected for its size, and set against HSE06's band edges", "program": "VASP 6.6.1, with our DFT code for the band edges and the permittivity, and pydefect 0.10.1 for the correction"}, "notes": ["Charges from +2 to −4 were calculated, in a supercell of 48 atoms whose images lie 9.6 Å apart. There, at one mean-value k-point, away from Γ, VASP relaxed 43 defect structures with PBEsol, and then, with r²SCAN, the best at each charge that the defect held. A relaxation stops, often at its first step in the second functional, once it is predicted to gain under 4 meV more in the first or 8 meV in the second, and that gain is counted. One that runs out of steps may have up to 50 meV left. The size correction (after Kumagai and Oba) uses a static permittivity of 12.0 to 12.6 by axis, from our DFT code's perturbation theory with r²SCAN. That functional gives this crystal a direct gap of only 0.21 eV, so the permittivity is a rough one, from a coarse k-mesh that avoids the points of high symmetry.", "The remaining notes are on the crystal's structure and ground state.", "r²SCAN puts Cu's and Ag's filled d levels too high, so such a compound's gap is typically 0.6 to 1.1 eV too narrow, and can close."], "caution": "Some of these results are doubtful; see the notes after them.", "values": {"host_band_gap_eV": 0.94, "stable_charges": [2, 1, -1, -2], "further_charges_may_be_stable": true, "transition_levels": [{"charges": "+2/+1", "above_valence_band_eV": null, "below_conduction_band_eV": null}, {"charges": "+1/-1", "above_valence_band_eV": null, "below_conduction_band_eV": null}, {"charges": "-1/-2", "above_valence_band_eV": 0.47, "below_conduction_band_eV": 0.47}], "formation_energy_with_fermi_level_at_valence_band_top_eV": {"+2": 2.57, "+1": null, "0": 3.27, "-1": 3.63, "-2": 4.1, "-3": 5.31}, "formation_energy_with_fermi_level_in_mid_gap_eV": 3.16, "growth_for_these_energies": {"favours_the_defect": "most", "chemical_potentials_from_elements_at_0_K_eV": {"Ge": 0.0}, "in_equilibrium_with": ["the phases into which the crystal would decompose, in its place", "elemental Ge"]}, "unpaired_electrons": {"+2": 0, "+1": 1, "-1": 1, "-2": 0}}, "structure": {"cell": {"a": 8.102, "b": 6.891, "c": 6.62}, "sites": [["Cu", "4b", 0.2486, 0.1723, 0], ["Cd", "2a", 0, 0.3446, 0.4961], ["Ge", "2a", 0, 0.6745, 0.995], ["Se", "2a", 0, 0.3389, 0.8984], ["Se", "2a", 0, 0.7048, 0.3575], ["Se", "4b", 0.2336, 0.8463, 0.8627]], "relaxed_in": "r²SCAN", "starting_structure": "a calculated one from the Open Quantum Materials Database"}, "ground_state": {"method": "r²SCAN", "program": "our DFT code", "energy_above_hull_meV_per_atom": 6, "magnetic_order": "none"}, "notes_on_the_results": {"notes": ["Aligned by the mean electrostatic potential, HSE06's valence-band top lies 0.55 eV below r²SCAN's, and its conduction-band bottom 0.17 eV above r²SCAN's, whose gap is 0.21 eV with the supercell's settings. Unless it is said below, a deep level stays put while those edges move, so its depth changes by that edge's shift.", "At a charge of −1 the hole has a wide orbital made of the band's own states, so that hole's energy is counted from the valence-band top, and moves with it from r²SCAN to HSE06. It isn't clear whether one of its orbitals shifts with a band edge from r²SCAN to HSE06, which leaves its level (+2/+1) unsettled.", "At a charge of −2, its 4 nearest Se (at first 2.40 Å away) move about 0.15 Å inwards. At a charge of −1, with one unpaired electron and 54% of the atoms' spin on two Se and four Cu, its 4 nearest Se (at first 2.40 Å away) move by up to 0.3 Å inwards. At a charge of +1, with one unpaired electron and 64% of the atoms' spin on one Se and two Cu, one Se atom nearby moves 1.8 Å towards the site, and then has 2 Se at 2.48 Å and 1 Cd at 2.85 Å. At a charge of +2, one Se atom nearby moves 2.3 Å, into the empty site, and then has 3 Se at 2.45 to 2.50 Å.", "These energies put the crystal 6 meV per atom above its competing phases of other formulas, which is within the functional's error, so it is taken as level with them, which narrows the chemical potentials' range or fixes them.", "The following capture's numbers are only for information, and aren't settled, since a carrier has a wide orbital, which so small a cell confines. At a charge of −2 the defect can capture a hole from the valence-band top, which frees 0.47 eV. The atoms then move, by 0.9 amu^½ Å in mass-weighted distance, and give 0.04 eV to phonons, so the emission peaks at 0.43 eV. Of that relaxation, 0.03 eV is the correction for the cell's size, mostly for the ions' polarisation beyond it. The motion and its forces are only those within the cell. They relax too little within the cell for the phonons' energy to be told from noise, but by a classical estimate the band is 0.11 eV wide at half its height at 300 K. As it came, that energy is 21 meV, for a Huang–Rhys factor of 2.1, which is only for information. The two states' parabolas cross 1.1 eV up, which is the classical barrier to capture without light. Any error in HSE06's gap passes into these energies.", "At a charge of −2 or above, the vacancy's holes can bond the anions around it in many ways. So further starting structures brought those anions together, or moved one towards the empty site. The most promising new structures, if any, were also relaxed in r²SCAN, and count where it finds them clearly lower. A still lower one isn't ruled out. Not every starting structure settled in the search for a distortion that traps a hole at a charge of −2, so a lower state at a charge of −1 may have been missed.", "With the Fermi level at the conduction-band bottom, Cu on Ge's site and a distant vacancy of Cu together cost 1.5 eV less, so there this vacancy may turn into such a pair.", "These numbers aren't settled, and are only for information. With the Fermi level at the valence-band top, the formation energy came out at 2.80 eV at a charge of +1. Counted from the valence-band top, the runs put the level (+2/+1) at 0.23 eV and the level (+1/−1) at 0.41 eV.", "With the Fermi level at the valence-band top, the formation energy is 7.01 eV at a charge of −4. By these runs that charge is never stable, and in a larger cell the defect may not keep it.", "The size correction reaches 1.9 eV, so the energy at a charge of −3 is less sure. At a charge of +2 it has in effect become Se on Ge's site beside a vacancy of Se. No barrier to that change was calculated, so a plain vacancy may persist, with other levels. Only the nearest neighbours are listed, so longer bonds may be left out.", "Another form of this crystal is 3 meV per atom lower, so this one may be unstable to a distortion that this supercell can't hold."], "on_the_method": {"known_error": "This sort of defect wasn't checked systematically, but donors' levels deeper than 0.1 eV were 0.4 eV from measured ones on average, and anion vacancies' 0.6 eV; formation energies were 0.5 eV off for Schottky and Frenkel pairs, nearly all in halides, and a like calculation of neutral oxygen vacancies was 0.8 eV off."}}, "run_times": {"this_property": ["Our DFT code, r²SCAN single point (16 atoms, 36 k-points): 26 s on 4 vCPUs (AMD EPYC).", "Our DFT code, HSE06 single point, 2 runs (16 atoms, 54 k-points): 4.3 to 4.7 min each on 16 vCPUs (AMD EPYC).", "Our DFT code, HSE06 single point with band energies (16 atoms, 54 k-points, bands at 4 k-points): 7.3 min on 16 vCPUs (AMD EPYC).", "Our DFT code, r²SCAN single point with band energies (16 atoms, 54 k-points, bands at 4 k-points): 33 s on 4 vCPUs (AMD EPYC).", "Our DFT code, r²SCAN DFPT permittivity and Born charges with their ground state (16 atoms, 36 k-points): 11 min on 16 vCPUs (AMD EPYC).", "Our DFT code, r²SCAN DFPT Γ-point phonons with their ground state (16 atoms, 36 k-points): 98 min on 16 vCPUs (AMD EPYC).", "pydefect, finite-size charge corrections, 42 runs: 2 to 4 s each on 4 vCPUs, summing to 97 s.", "Its runs, timed or not, include those on the perfect crystal, and any on an element, but not those behind its hull of competing phases."]}}